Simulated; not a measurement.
{"step": "SiBr* → Br* + Si*", "face": "TaSi₂(10-12)", "about": "Part of a network of reactions for the thermal atomic layer deposition of TaSi2 on itself. The slab was cut from the crystal at rev-vdW-DF2's lattice (a = 4.800, c = 6.586 Å), and is 7.6 Å thick, with its lowest 52% of atoms held and Si outermost. In rev-vdW-DF2 it had the lowest surface energy of 24 endings of 6 low-index faces that aren't polar, each in its smallest cell, at chemical potentials midway between those of the film's equilibria with its two neighbouring solids. In rev-vdW-DF2's tests of this slab with Cl, CO and an adatom, a finer k-mesh than the energies' moved an energy of adsorption by up to 0.009 eV (0.6%), a wider cell (where the site was the same) by 0.01 eV (0.7%), and more held layers by 0.06 eV (3.8%), where the percentages are of those energies' mean size.", "method": "Plane-wave PAW DFT in our DFT code. rev-vdW-DF2 made the structures and vibrations, from starts that learned potentials proposed, and r²SCAN+rVV10, optB88-vdW and RPBE are single points on those structures. optB88-vdW is close kin to rev-vdW-DF2, so their agreement shows little, and RPBE has no dispersion, so it binds large fragments too weakly. A star marks what is adsorbed. Each fragment is alone in its cell on a clean face, where a film that grows is crowded and rough. Energies are electronic, with no zero-point energy unless they say so. The slab is Ta27Si60, with its lowest 45 atoms held, in a cell of 1.53 nm² by 25 Å, with a dipole correction. Its k-mesh is 2×2 shifted for structures and 3×3 shifted for energies, which are extrapolated from a Gaussian smearing of 0.2 eV. Each energy had a search for lower electronic states. rev-vdW-DF2's also tested for a magnet, and the other methods have spin only where it found one. Wavenumbers are with the slab held still, so by the reduced mass the stretch of a bond to one of its atoms is too low, by up to about half where that atom is much the lighter. Reactants and products are each at their lowest found, and apart, from runs that aren't among those timed here. Atoms count as bonded within 1.22 times the sum of their covalent radii plus 0.1 Å, and hollows of different stacking aren't told apart.", "search": "The learned potential PET-MAD began 18 scans and 40 guesses with the bonds half made, and refined the lowest, which it also tried at 24 other places. Another learned potential climbed from 32 copies of the lowest tops. DFT tried 2 of the lowest paths, and a lower one may exist. Moves between sites and conformers are taken to be faster than the step. One calculator jumped between all these structures, which is the likely cause of any warning on its trajectory's energy.", "known_errors": ["Against 15 barriers of small molecules on Ru, Rh, Ir and NiAl, derived from measurements (three are those of functionals that match molecular beams, one of them RPBE), the mean absolute error was 0.41 eV (46% of the mean size) in rev-vdW-DF2, 0.50 (55%) in r²SCAN+rVV10, 0.35 (39%) in optB88-vdW and 0.16 (18%) in RPBE. On average rev-vdW-DF2 put the 7 from the gas 0.56 eV (77%) too low, the 5 splittings on the surface 0.29 eV (31%) too low and the 3 recombinations 0.28 eV (22%) too high. In rev-vdW-DF2, 29 differences between them of over 0.2 eV (0.87 on average) were 58% off, and 86% had the right sign. So rev-vdW-DF2 missed our pass mark (0.2 eV and 25%, with differences under 50% off and 85% right in sign). RPBE met it. Trends between faces are barely tested. No measured case had a halogen, a precursor or a large ligand, or was on Mo or a silicide.", "A random 162 steps were searched again on PET-MAD alone, about three times as hard and from another seed. In rev-vdW-DF2 its top was over 0.1 eV lower (about 14% of a typical barrier) in 24, and that much higher in 11. Only 10 of the lower ones were converged saddles that lead to the products, and those were at most 0.5 eV lower.", "As a test of the program alone, VASP made r²SCAN+rVV10 single points on the same structures for 1099 steps of smaller fragments without spin. Its barriers differed from our DFT code's by a mean 0.004 eV (0.6% of their mean size), and by at most 0.03."], "outcome": "The top is a saddle that was converged on DFT's forces, with a negative curvature along its mode. DFT relaxations from its two sides gave the structures before and after it. Those could stop at 0.05 eV/Å, so either may be a shelf and no true minimum.", "top_above_the_reactants_eV": {"rev-vdW-DF2": 0.51, "r²SCAN+rVV10": 0.74, "optB88-vdW": 0.54, "RPBE": 0.76, "range": "0.25 eV, 39% of their mean size (0.23 eV without RPBE)"}, "reaction_energy_eV": {"rev-vdW-DF2": -0.17, "r²SCAN+rVV10": -0.19, "optB88-vdW": -0.22, "RPBE": -0.07, "range": "0.15 eV, 92% of their mean size (0.05 eV without RPBE)", "signs": "agree"}, "rates": {"about": "By transition-state theory, at kT/h over the highest in free energy of the top and the two sides, with no tunnelling, diffusion or count of equivalent paths. Where two fragments meet, a constant is per site, and is to be multiplied by both coverages. The adsorbate's atoms vibrate harmonically on a rigid slab, with imaginary modes and those under 50 cm⁻¹ raised to that, which understates the entropy of what is loosely bound.", "°C": [200, 300, 400], "forward": {"rev-vdW-DF2_zero_point_change_to_the_top_eV": -0.02, "rev-vdW-DF2_prefactor_over_the_top_at_300_°C_per_s": "2.3e+12", "log10_rate_constant_per_s": {"rev-vdW-DF2": [7.1, 8.1, 8.7], "r²SCAN+rVV10": [4.7, 6.1, 7.0], "optB88-vdW": [6.9, 7.8, 8.5], "RPBE": [4.5, 5.9, 6.9], "range": [2.6, 2.2, 1.8], "range_without_RPBE": [2.4, 2.0, 1.7]}}, "backward": {"rev-vdW-DF2_zero_point_change_to_the_top_eV": -0.02, "rev-vdW-DF2_prefactor_over_the_top_at_300_°C_per_s": "4.9e+12", "log10_rate_constant_per_s": {"rev-vdW-DF2": [5.7, 6.9, 7.8], "r²SCAN+rVV10": [3.0, 4.7, 5.9], "optB88-vdW": [4.8, 6.2, 7.2], "RPBE": [4.1, 5.6, 6.7], "range": [2.7, 2.2, 1.9], "range_without_RPBE": [2.7, 2.2, 1.9]}}}, "in_rev-vdW-DF2": {"apart": {"SiBr*": "Si to 2 Si and 2 Ta", "Br*": "Br to 1 Si and 1 Ta", "Si*": "Si to 3 Si and 1 Ta"}, "along_the_path": {"before": {"eV_against_the_top_on_the_structures_mesh": 0.0, "parting_Si1–Br2_Å": 2.88, "bonded": "Si to 2 Si and 2 Ta; Br to 1 Si and 1 Ta"}, "top": {"eV_against_the_top_on_the_structures_mesh": 0.0, "parting_Si1–Br2_Å": 3.04, "bonded": "Si to 2 Si and 2 Ta; Br to 1 Si and 1 Ta"}, "after": {"eV_against_the_top_on_the_structures_mesh": -0.04, "parting_Si1–Br2_Å": 3.43, "bonded": "Si to 2 Si and 2 Ta; Br to 2 Ta"}}, "at_the_top": {"bonds_to_the_slab_Å": {"Si1–Si(s)": [2.47, 2.54], "Si1–Ta(s)": [2.77, 2.87], "Br2–Si(s)": [2.74], "Br2–Ta(s)": [2.78]}, "bader_charge_e": -0.55, "bader_charges_e": {"Si1": -0.05, "Br2": -0.5}, "work_function_eV": {"clean": 4.94, "with_it": 4.97}, "d_band_centre_of_the_bonded_atoms_when_clean_eV": 0.59, "largest_move_of_a_slab_atom_Å": 0.21, "wavenumbers_cm-1": "22 78 126 162 173 220", "structure_Å": "Si1 0.00 0.00 0.65; Br2 0.93 -2.81 1.36; Ta(s) -1.60 -0.59 -1.53; Ta(s) 1.39 -1.73 -1.16; Si(s) -0.75 1.94 -0.68; Si(s) 2.21 0.73 -0.36; Si(s) -1.19 -2.90 -0.37"}}, "doubts": ["Some of these results are doubtful; see the notes after them."], "notes_on_the_results": {"doubts": ["On a rigid slab the saddle has no imaginary mode, so its lowest one is left out of the rates."]}, "run_times": ["a search for a fragment's poses with the learned potential PET-MAD (89 atoms): 201 s on 16 vCPUs (AMD EPYC).", "a search for a step's saddles with the learned potential PET-MAD (89 atoms): 479 s on 16 vCPUs (AMD EPYC).", "rev-vdW-DF2 search for a saddle and its ends in our DFT code, with the learned potential PET-MAD choosing the steps, 2 runs (89 atoms): 564 to 2,868 s each on 16 vCPUs (AMD EPYC).", "rev-vdW-DF2 relaxation of a slab in our DFT code (87 atoms): 36 s on 16 vCPUs (AMD EPYC).", "rev-vdW-DF2 single point on a slab in our DFT code, with a search for lower electronic states, 3 runs (87 to 89 atoms): 24 to 362 s each on 16 vCPUs (AMD EPYC).", "r²SCAN+rVV10 single point on a slab in our DFT code, with a search for lower electronic states, 2 runs (87 to 89 atoms): 135 to 208 s each on 16 vCPUs (AMD EPYC).", "optB88-vdW single point on a slab in our DFT code, with a search for lower electronic states, 2 runs (87 to 89 atoms): 43 to 91 s each on 16 vCPUs (AMD EPYC).", "RPBE single point on a slab in our DFT code, with a search for lower electronic states, 2 runs (87 to 89 atoms): 48 to 70 s each on 16 vCPUs (AMD EPYC).", "searches for saddles and their ends with a learned potential, and not DFT (89 atoms): 11 s on one shared H100.", "rev-vdW-DF2 force constants of an adsorbate by finite differences in our DFT code (89 atoms): 270 s on 16 vCPUs (AMD EPYC)."]}